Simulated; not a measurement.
{"formula": "ZnAl2Te3Se", "space_group": "P1", "property": "large polarons", "method": {"name": "r²SCAN+rVV10, by Fröhlich's model and Feynman's solution of it, from the band masses, the Born charges and the vibrations at Γ, with the response to a field in r²SCAN", "program": "dft", "known_error": "In our tests on six simple semiconductors and halides, the electrons' coupling lay within 20% of the value that follows from measurements in five (listed by Devreese, arXiv:cond-mat/0004497) and was half of it in CuCl (whose measured phonon we took from memory), and holes, edges of d or f bands and compounds of Pb, Bi or Po weren't tested."}, "notes": ["Spin–orbit coupling is left out. Where an edge is made of the levels of Te or Se, other than s levels, it can change that carrier's mass severalfold, and the other values change with the mass.", "Masses are in electron masses, at the polar phonons' energy from each band edge, and α is the Fröhlich coupling. The model leaves out short-range forces, which can trap a carrier whatever its α.", "Here k is in the reciprocal vectors of the cell that is given.", "The remaining notes are on the crystal's structure and ground state.", "The gap in r²SCAN+rVV10 is typically 20 to 30% too narrow, by our tests.", "With spin–orbit coupling a gap in r²SCAN+rVV10 is usually too narrow, so it needn't be nearer the real one than the gap without."], "values": {"electron_frohlich_coupling": 0.375, "electron_polaron_binding_meV": 12, "electron_polaron_mass_m_e": 0.24, "hole_frohlich_coupling": 0.678, "hole_polaron_binding_meV": 22, "hole_polaron_mass_m_e": 0.63, "mean_longitudinal_polar_phonon_meV": 32}, "structure": {"cell": {"a": 5.896, "b": 5.9, "c": 7.099, "alpha": 114.45, "beta": 113.51, "gamma": 90.85}, "sites": [["Zn", "1a", 0, 0, 0], ["Al", "1a", 0.247, 0.719, 0.4838], ["Al", "1a", 0.4812, 0.4803, 0.0031], ["Te", "1a", 0.0933, 0.5858, 0.7297], ["Te", "1a", 0.6203, 0.1213, 0.7288], ["Te", "1a", 0.8624, 0.8787, 0.2656], ["Se", "1a", 0.3747, 0.3641, 0.2517]], "relaxed_in": "r²SCAN+rVV10", "starting_structure": "a calculated one from the Open Quantum Materials Database"}, "ground_state": {"method": "r²SCAN+rVV10", "program": "dft", "energy_above_hull_meV_per_atom": 13, "magnetic_order": "none"}, "notes_on_the_results": {"notes": ["ε∞ is 7.00 and ε₀ is 9.43, and 1/ε∞ − 1/ε₀, as a mean over directions, is 0.0369. The longitudinal polar modes that screen most lie between 21 and 44 meV.", "Electrons, at the zone-boundary point k = (0.5, 0.5, −0.5): the conductivity mass is 0.23, and α uses ⟨√m⟩² = 0.23. Summed over the polar modes, α is 0.38, and with a mean phonon of 32 meV the length √(ħ/2mω) is 22.6 Å. The polaron is bound by 12.1 meV, and its mass is 0.24. Another valley at Γ, 0.10 eV further from the gap, is left out.", "Holes, at Γ: the conductivity mass is 0.52, and α uses ⟨√m⟩² = 0.75. Summed over the polar modes, α is 0.68, and with a mean phonon of 32 meV the length √(ħ/2mω) is 12.6 Å. The polaron is bound by 21.9 meV, and its mass is 0.63. With the band's anisotropy, the coupling adds to the polaron's mass, to first order, as α = 1.10 would in a round band. By direction and band, the masses run from about 0.14 to 21 or more, so one mass stands for them only roughly. Another valley at a point near k = (0.15, −0.02, 0.11), 0.07 eV further from the gap, is left out. At 0.53 Å⁻¹ from this edge the band is still within 0.05 eV of it, so these carriers' values are rough.", "Each band within 0.12 eV of an edge is calculated out to 0.4 Å⁻¹ from it, and interpolated smoothly between the calculated directions. The conductivity mass is from the carriers' mean squared speed in those bands, by Boltzmann's weights. Their kT is set to two fifths of the phonons' energy, so that a parabolic band's current would be carried at that energy.", "For the coupling and the range of masses, a band is taken as a parabola in each direction, which understates α and the polaron's mass where it flattens further out. Where it doesn't reach the phonons' energy, the parabola is fitted where it comes nearest to that, and is rough. In the coupling, a split-off band counts by its Boltzmann factor at 300 K, or is left out if it's over 0.04 eV away and flat in some direction. A polaron's mass is the conductivity mass times the factor that Feynman's whole solution gives for the ellipsoid that best fits its band."]}, "run_times": {"this_property": ["r²SCAN+rVV10 finite-difference Γ-point phonons with their ground state (7 atoms, 96 k-points): 2.0 min on 16 vCPUs (AMD EPYC).", "r²SCAN DFPT permittivity and Born charges with their ground state (7 atoms, 96 k-points, 180-point k-mesh for the density and further k-points of its own for the field's response): 51 s on 16 vCPUs (AMD EPYC).", "r²SCAN+rVV10 single point with band energies, 2 runs (7 atoms, 4×4×4 k-mesh, bands at 189 k-points): 8 to 23 s each on 16 vCPUs.", "r²SCAN+rVV10 single point with band energies, 6 runs (7 atoms, 4×4×4 k-mesh): from 19 s (bands at 7 k-points) to 24 s (bands at 15 k-points) on 4 vCPUs (Intel Xeon), summing to 2.2 min.", "r²SCAN+rVV10 single point with band energies (7 atoms, 4×4×4 k-mesh, bands at 190 k-points): 41 s on 4 vCPUs (Intel Xeon).", "Together these used 65 vCPU-minutes."]}}